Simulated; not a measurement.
{"formula": "BaIr3Sn2", "space_group": "P6/mmm", "property": "orbital make-up of the electronic states", "method": {"name": "r²SCAN, with Löwdin's projections of the states", "program": "our DFT code", "known_error": "In our tests on 61 crystals, our DFT code and VASP agreed within 0.05 eV on a centre and 1 point on a share nine times in ten, but another choice of orbitals often changes a share by 10 to 60% of itself, and typically moves a centre by 0.1 eV, or by 0.3 for an early metal's d and 0.7 for a metal's p."}, "notes": ["Our DFT code projects the states on free atoms' orbitals, made orthogonal by Löwdin's method, and our own script averages over energy, so counts and shares are approximate.", "A shell's centre is the mean energy of the middle 80% of its filled states, over all its element's atoms, and its marks are the means around their 10% and 90% points. Its count includes its share of the bonds, so a formally empty shell has one too.", "Energies are from the Fermi level, and states are counted down to −12 eV, or −17 for Ba 5p, Sn 5s and Sn 5p. A shell may have gaps between its marks, so its centre is a mean and needn't be a level. Weight in a distant band can pull a mark far out, and the centre too.", "Densities of states are of both spins, and are converged to about 5%, except beside narrow peaks and in dips. Those at the Fermi level are averaged over about 0.1 eV, so beside a steep edge they take in its tail.", "The rest of the states lies in shells that aren't named, such as most elements' outer s, or in no orbital, as between the atoms. Most metals' empty p shells aren't projected on, so their neighbours' counts and shares take in part of that weight.", "The empty d shell of Ba is projected on for the shares, and not for the counts.", "The d shell of Ba is wide enough to take in part of the neighbours' states, so its weight at the Fermi level can be too high.", "These states are calculated without spin–orbit coupling, which would split Ba 5p, Ir 5d and Sn 5p."], "values": {"filled_shells": {"Ba 5p": {"electrons_per_atom": 6.0, "centre_eV": -13.12, "lower_mark_eV": -13.3, "upper_mark_eV": -11.7}, "Ir 5d": {"electrons_per_atom": 8.3, "centre_eV": -2.3, "lower_mark_eV": -4.6, "upper_mark_eV": -0.8}, "Sn 5s": {"electrons_per_atom": 1.4, "centre_eV": -8.35, "lower_mark_eV": -10.3, "upper_mark_eV": -3.8}, "Sn 5p": {"electrons_per_atom": 2.8, "centre_eV": -3.93, "lower_mark_eV": -7.4, "upper_mark_eV": -1.0}}, "states_at_the_fermi_level_per_eV_per_atom": 0.31, "mean_states_per_eV_per_atom_in_ranges_from_the_fermi_level": {"−1.5 to 0 eV": 1.06, "−0.3 to 0 eV": 0.33, "0 to 0.3 eV": 0.41, "0 to 1.5 eV": 0.35}, "shares_at_the_fermi_level_percent": {"Ir 5d": 59, "Sn 5p": 22, "Ba 5d": 8, "Sn 5s": 2, "the rest": 10}, "states_at_the_fermi_level_per_eV_per_atom_of_its_element": {"Ba 5d": 0.15, "Ir 5d": 0.37, "Sn 5s": 0.019, "Sn 5p": 0.2}}, "structure": {"cell": {"a": 5.978, "c": 4.075}, "sites": [["Ba", "1a", 0, 0, 0], ["Ir", "3g", 0.5, 0, 0.5], ["Sn", "2c", "1/3", "2/3", 0]], "relaxed_in": "r²SCAN", "starting_structure": "a calculated one from the Alexandria database"}, "ground_state": {"method": "r²SCAN", "program": "our DFT code", "energy_above_hull_meV_per_atom": 89, "magnetic_order": "none"}, "notes_on_the_results": {"notes": ["Within 1.5 eV of the Fermi level the density of states, per eV and atom and averaged over about 0.1 eV, is highest (1.78) at −1.25 eV. Within 1.5 eV of the Fermi level it is lowest (0.23) at +0.60 eV."]}, "run_times": {"this_property": ["Our DFT code, r²SCAN single point with density of states, 2 runs (6 atoms, 441 k-points, 2,704-point k-mesh for the density of states): 44 to 50 s each on 4 vCPUs (Intel Xeon).", "Of these, the runs added for the analysis of the shells (methods run: r²SCAN) used 3.3 vCPU-minutes.", "Of these, the runs added for the analysis of the Fermi level (methods run: r²SCAN) used 2.9 vCPU-minutes.", "A calculation may also rest on runs that weren't added for it."]}}